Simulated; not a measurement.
{"series": "CH3C(CH3)CHC(CH3)CH3* → Hdmpd* + H* (Hdmpd is 2,4-dimethyl-1,3-pentadiene, C7H12), on the clean faces of conductors", "what_changes": "the face", "about": "These values are gathered from the members' own records, and the series may have further members that aren't given here. A pair of members is compared in the methods that have both. The methods disagree on it if two put it in opposite orders, each by more than any stated margin, and it's otherwise too close to tell if one is within that margin. Signs are counted likewise. A percentage is null where the mean size is within the margin. Agreement between methods doesn't show that they're right.", "quantities": [{"quantity": "the reaction's energy, in eV", "methods_and_checks": ["Plane-wave PAW DFT. rev-vdW-DF2 made the structures and vibrations, from starts that learned potentials proposed, and r²SCAN+rVV10, optB88-vdW and RPBE are single points on those structures. optB88-vdW is close kin to rev-vdW-DF2, so their agreement shows little, and RPBE has no dispersion, so it binds large fragments too weakly. A star marks what is adsorbed. Each fragment is alone in its cell on a clean face, where a film that grows is crowded and rough. Energies are electronic, with no zero-point energy unless they say so. Against 9 binding energies of H, O and small molecules on Ru, Rh and Ir, derived from measurements, the mean absolute error was 0.33 eV (29% of the mean size) in rev-vdW-DF2, 0.49 (43%) in r²SCAN+rVV10, 0.33 (29%) in optB88-vdW and 0.29 (25%) in RPBE. In rev-vdW-DF2, all of them were too strong. RPBE's error is mostly that of NH₃ and two alkanes, which it binds too weakly or not at all. In rev-vdW-DF2, 7 differences between them of over 0.2 eV (0.61 on average) were 25% off, and 100% had the right sign. So rev-vdW-DF2 missed our pass mark (0.2 eV and 25%, with differences under 50% off and 85% right in sign). Trends between faces are barely tested. No measured case had a halogen, a precursor or a large ligand, or was on Mo or a compound."], "members": [{"member": "Ru(0001)", "rev-vdW-DF2": -0.53, "r²SCAN+rVV10": -0.61, "optB88-vdW": -0.38, "RPBE": -0.36}, {"member": "Ru(10-11)", "rev-vdW-DF2": -0.75, "r²SCAN+rVV10": -0.78, "optB88-vdW": -0.74, "RPBE": -0.9}, {"member": "Ru(10-15)", "rev-vdW-DF2": -0.66, "r²SCAN+rVV10": -0.77, "optB88-vdW": -0.57, "RPBE": -0.53}], "agreement": {"margin": 0.05, "all methods but RPBE": {"on_each_member's_sign": {"agree": 3, "disagree": 0}, "on_each_pair's_order": {"agree": 2, "disagree": 0, "too_close_to_tell": 1}}, "all methods": {"on_each_member's_sign": {"agree": 3, "disagree": 0}, "on_each_pair's_order": {"agree": 2, "disagree": 0, "too_close_to_tell": 1}}, "r²SCAN+rVV10 against rev-vdW-DF2": {"on_each_member's_sign": {"agree": 3, "disagree": 0}, "on_each_pair's_order": {"agree": 2, "disagree": 0, "too_close_to_tell": 1}, "mean_difference": -0.0733, "mean_absolute_difference_as_percent_of_the_mean_size": 11.3, "mean_absolute_difference_in_changes_between_members_as_percent_of_their_mean_size": 36.4}, "optB88-vdW against rev-vdW-DF2": {"on_each_member's_sign": {"agree": 3, "disagree": 0}, "on_each_pair's_order": {"agree": 3, "disagree": 0}, "mean_difference": 0.0833, "mean_absolute_difference_as_percent_of_the_mean_size": 12.9, "mean_absolute_difference_in_changes_between_members_as_percent_of_their_mean_size": 63.6}, "RPBE against rev-vdW-DF2": {"on_each_member's_sign": {"agree": 3, "disagree": 0}, "on_each_pair's_order": {"agree": 3, "disagree": 0}, "mean_difference": 0.05, "mean_absolute_difference_as_percent_of_the_mean_size": 23.2, "mean_absolute_difference_in_changes_between_members_as_percent_of_their_mean_size": 145.5}}}, {"quantity": "the barrier, as the rise from the reactants to the highest of them, the top and the products, in eV", "methods_and_checks": ["Plane-wave PAW DFT. rev-vdW-DF2 made the structures and vibrations, from starts that learned potentials proposed, and r²SCAN+rVV10, optB88-vdW and RPBE are single points on those structures. optB88-vdW is close kin to rev-vdW-DF2, so their agreement shows little, and RPBE has no dispersion, so it binds large fragments too weakly. A star marks what is adsorbed. Each fragment is alone in its cell on a clean face, where a film that grows is crowded and rough. Energies are electronic, with no zero-point energy unless they say so. Against 15 barriers of small molecules on Ru, Rh, Ir and NiAl, derived from measurements (three are those of functionals that match molecular beams, one of them RPBE), the mean absolute error was 0.41 eV (46% of the mean size) in rev-vdW-DF2, 0.50 (55%) in r²SCAN+rVV10, 0.35 (39%) in optB88-vdW and 0.16 (18%) in RPBE. On average rev-vdW-DF2 put the 7 from the gas 0.56 eV (77%) too low, the 5 splittings on the surface 0.29 eV (31%) too low and the 3 recombinations 0.28 eV (22%) too high. In rev-vdW-DF2, 29 differences between them of over 0.2 eV (0.87 on average) were 58% off, and 86% had the right sign. So rev-vdW-DF2 missed our pass mark (0.2 eV and 25%, with differences under 50% off and 85% right in sign). RPBE met it. Trends between faces are barely tested. No measured case had a halogen, a precursor or a large ligand, or was on Mo or a silicide."], "members": [{"member": "Ru(0001)", "rev-vdW-DF2": 0.4, "r²SCAN+rVV10": 0.43, "optB88-vdW": 0.5, "RPBE": 0.5}, {"member": "Ru(10-11)", "rev-vdW-DF2": 0.17, "r²SCAN+rVV10": 0.22, "optB88-vdW": 0.13, "RPBE": 0.0}, {"member": "Ru(10-15)", "rev-vdW-DF2": 0.14, "r²SCAN+rVV10": 0.09, "optB88-vdW": 0.26, "RPBE": 0.36}], "agreement": {"margin": 0.05, "all methods but RPBE": {"on_each_member's_sign": {"agree": 3, "disagree": 0}, "on_each_pair's_order": {"agree": 2, "disagree": 1}}, "all methods": {"on_each_member's_sign": {"agree": 2, "disagree": 0, "too_close_to_tell": 1}, "on_each_pair's_order": {"agree": 2, "disagree": 1}}, "r²SCAN+rVV10 against rev-vdW-DF2": {"on_each_member's_sign": {"agree": 3, "disagree": 0}, "on_each_pair's_order": {"agree": 2, "disagree": 0, "too_close_to_tell": 1}, "mean_difference": 0.01, "mean_absolute_difference_as_percent_of_the_mean_size": 18.3, "mean_absolute_difference_in_changes_between_members_as_percent_of_their_mean_size": 38.5}, "optB88-vdW against rev-vdW-DF2": {"on_each_member's_sign": {"agree": 3, "disagree": 0}, "on_each_pair's_order": {"agree": 2, "disagree": 0, "too_close_to_tell": 1}, "mean_difference": 0.06, "mean_absolute_difference_as_percent_of_the_mean_size": 36.6, "mean_absolute_difference_in_changes_between_members_as_percent_of_their_mean_size": 61.5}, "RPBE against rev-vdW-DF2": {"on_each_member's_sign": {"agree": 2, "disagree": 0, "too_close_to_tell": 1}, "on_each_pair's_order": {"agree": 2, "disagree": 0, "too_close_to_tell": 1}, "mean_difference": 0.05, "mean_absolute_difference_as_percent_of_the_mean_size": 69.0, "mean_absolute_difference_in_changes_between_members_as_percent_of_their_mean_size": 150.0}}}]}